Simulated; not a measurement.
{"formula": "Cu3AsS4", "space_group": "P-43m", "property": "lattice thermal conductivity", "of": {"temperature_K": 300}, "method": {"name": "the phonons' Boltzmann equation with three-phonon, four-phonon and isotope scattering but none by electrons, and wave-like tunnelling between branches, on forces from r²SCAN", "program": "The DFT code, phono3py 4.13 and FourPhonon 1.3, with our own scripts for the force constants", "known_error": "In our test on six metals, against the lattice's part in published calculations that have the electrons' scattering, three came within 15% and three were about 2 to 4 times too high, and four carbides and nitrides that we checked for their high values were 4 to 9 times too high."}, "notes": ["The crystal is taken as perfectly ordered, and any mixing of its elements on one kind of site, as in a solid solution, would usually lower the conductivity, and greatly if their masses differ widely.", "The conductivity is a mean over directions, for the perfect lattice as it is at 0 K, whether or not that survives to this temperature.", "The force constants were fitted to the forces in 78 randomly displaced supercells, without the long-range forces of Born charges, which need a gap.", "In r²SCAN the crystal has no gap, or one of under 0.1 eV. Heat that electrons carry, which is most of a good metal's, is left out, and so is their scattering of phonons. In our test, InAs, InSb and black phosphorus, whose calculated gaps are under 0.1 eV, came within 13% of their measured conductivities. Cu, TiC and θ-TaN came within 15% of the lattice's part in published calculations that have that scattering, but W was 4 times as high. Al was about 2 to 3.5 times as high as published even without it. TiN, HfN, TaC and NbC, which were checked for their high values, were 4 to 9 times as high as published lattice parts.", "The strongest bonds set the cubic forces' share, which says little of a loosely held atom.", "The carriers' medians are weighted by the heat that each mode carries, and that of the free path needn't be the product of the other two. These medians follow whichever modes still carry the heat, so more scattering can raise them.", "Branches are counted from the lowest at each wavevector.", "The phonons' mesh has 1,331 wavevectors, and a listed mode's share of the heat is that of all its equivalent wavevectors together. The modes nearest Γ also stand for the longer waves that the mesh misses, so their shares, and those of the lowest frequencies, depend on the mesh.", "Tunnelling between branches is in the conductivity, and is left out of the shares of the heat and of the medians.", "The grains' walls are taken to scatter every phonon.", "The heat capacity and the diffusivity too are the vibrations' alone.", "The supercells' electrons are smeared by 0.2 eV, which weakens any anomaly that comes from the Fermi surface.", "Wavevectors q are in the reciprocal axes of the conventional cell.", "The remaining notes are on the crystal's structure and ground state.", "A real form can lie above another if it is made at high pressure or temperature. DFT can also misrank two forms, as r²SCAN puts rutile above anatase, and hcp Co above bcc.", "r²SCAN puts Cu's and Ag's filled d levels too high, so such a compound's gap is typically 0.6 to 1.1 eV too narrow, and can close."], "values": {"conductivity_W_per_m_K": 5.0, "isotopically_pure_conductivity_W_per_m_K": 5.0, "conductivity_in_100_nm_grains_W_per_m_K": 3.1, "frequency_below_which_heat_is_carried_in_100_nm_grains_cm-1": {"50%": 59, "90%": 126}, "percent_of_heat_by_the_lowest_three_branches_in_100_nm_grains": 70, "lattice_thermal_diffusivity_mm2_per_s": 2.4, "isochoric_heat_capacity_MJ_per_m3_K": 2.09, "heat_carriers": {"median_free_path_nm": 45, "median_speed_km_per_s": 2.3, "median_lifetime_ps": 17, "percent_of_heat_capacity_that_carries_half_the_heat": 0.98}, "frequency_below_which_heat_is_carried_cm-1": {"50%": 49, "90%": 105}, "percent_of_heat_by_frequency_cm-1": {"0 to 20": 9, "20 to 40": 25, "40 to 60": 33, "60 to 80": 15, "80 to 100": 8, "100 to 120": 4, "120 to 140": 3, "over 140": 4}, "percent_of_heat_by_branch": {"1": 32, "2": 19, "3": 30, "4": 1, "5": 2, "6": 3, "7 to 24": 14}, "modes_that_carry_the_most_heat": [{"branch": 3, "at": "q = (1/11, 0, 0)", "equivalent_wavevectors": 6, "frequency_cm-1": 28, "speed_km_per_s": 4.8, "lifetime_ps": 110, "percent_of_heat": 12.2}, {"branch": 3, "at": "q = (1/11, 1/11, 0)", "equivalent_wavevectors": 12, "frequency_cm-1": 43, "speed_km_per_s": 5.0, "lifetime_ps": 26, "percent_of_heat": 5.6}, {"branch": 1, "at": "q = (1/11, 1/11, 0)", "equivalent_wavevectors": 12, "frequency_cm-1": 17, "speed_km_per_s": 2.0, "lifetime_ps": 130, "percent_of_heat": 4.6}, {"branch": 3, "at": "q = (2/11, 1/11, 0)", "equivalent_wavevectors": 24, "frequency_cm-1": 64, "speed_km_per_s": 4.6, "lifetime_ps": 15, "percent_of_heat": 4.0}, {"branch": 1, "at": "q = (2/11, 1/11, 0)", "equivalent_wavevectors": 24, "frequency_cm-1": 30, "speed_km_per_s": 2.7, "lifetime_ps": 28, "percent_of_heat": 2.7}, {"branch": 3, "at": "q = (2/11, 0, 0)", "equivalent_wavevectors": 6, "frequency_cm-1": 55, "speed_km_per_s": 4.6, "lifetime_ps": 35, "percent_of_heat": 2.6}, {"branch": 3, "at": "q = (1/11, 1/11, 1/11)", "equivalent_wavevectors": 8, "frequency_cm-1": 53, "speed_km_per_s": 5.1, "lifetime_ps": 19, "percent_of_heat": 2.4}, {"branch": 3, "at": "q = (2/11, 1/11, 1/11)", "equivalent_wavevectors": 24, "frequency_cm-1": 72, "speed_km_per_s": 4.5, "lifetime_ps": 9.0, "percent_of_heat": 2.4}], "heat_capacity_weighted_anharmonic_linewidth_percent_of_frequency": 2.9, "cubic_forces_at_classical_thermal_displacements_percent_of_harmonic": 25, "four_phonon_percent_of_heat_carrying_phonons_scattering": 14, "tunnelling_percent_of_conductivity": 4}, "measured": ["Measured on Cu3AsS4 (enargite, Pmn21): thermal conductivity 3.02 W/(m K).", "Measured on Cu3AsS4 (phase not stated): thermal conductivity 3.02 W/(m K) (300 K)."], "structure": {"cell": {"a": 5.259}, "sites": [["Cu", "3c", 0, 0.5, 0.5], ["As", "1a", 0, 0, 0], ["S", "4e", 0.2525, 0.2525, 0.2525]], "relaxed_in": "r²SCAN", "starting_structure": "a calculated one from the Materials Project"}, "ground_state": {"method": "r²SCAN", "program": "dft", "energy_above_hull_meV_per_atom": 37, "magnetic_order": "none"}, "notes_on_the_results": {"notes": ["The conductivity would be 17% higher without four-phonon scattering, and 1% higher in the relaxation-time approximation.", "Our own correction for the longest sound waves, which phono3py's mesh samples poorly, gives 12% of the conductivity.", "Tunnelling isn't calculated again for the mean values without four-phonon scattering, with one isotope of each element and in grains, but is held at 0.20 W/(m K).", "By the fitted force constants, the lowest optical mode at Γ is 82 cm⁻¹, with 85% of its kinetic energy on Cu and 15% on S; and the lowest mode of the waves that double the cell, at R, is 65 cm⁻¹, with 75% of its kinetic energy on Cu and 25% on S.", "A separate calculation of its harmonic spectrum, by frozen waves, found no imaginary mode at its own wavevectors.", "The remaining notes are on the crystal's structure and ground state.", "Another structure of this formula, one built by analogy with a form of Cu₃SbS₄, in space group I-42m, lies 14 meV per atom below the crystal."]}, "run_times": {"this_property": ["Drawing of randomly displaced supercells: 1 s on 4 vCPUs (AMD EPYC).", "r²SCAN single point, 82 runs: from 13 s (24 atoms, 48 k-points) to 66 s (40 atoms, 60 k-points) on 16 vCPUs, summing to 38 min.", "phono3py and FourPhonon, phonon Boltzmann transport with three-phonon scattering and randomly sampled four-phonon processes, after a fit of force constants to given forces (8 atoms, 1,331 three-phonon q-points): 65 s on 16 vCPUs (Intel Xeon).", "Together these used 10 vCPU-hours."]}}